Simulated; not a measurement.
{"formula": "CrPSe2S2", "space_group": "C2/m", "property": "band gap", "method": {"name": "HSE06, without phonons or spin–orbit coupling", "program": "dft", "known_error": "In our tests on 44 magnetic insulators of 3d metals, HSE06 missed the measured gap, mostly an edge of absorption, by 0.7 eV on average, and was usually too wide."}, "notes": ["Whether the gap is direct is judged in the zone of the magnetic cell, which is twice as large as the crystal's primitive cell and folds its bands.", "HSE06 can open a false gap in a magnetic chalcogenide, pnictide or intermetallic compound of V, Cr, Fe, Co or Ni that is really a metal, or make a real gap far too wide: in one of our tests three times the measured one.", "The remaining notes are on the crystal's structure and ground state.", "r²SCAN+rVV10 can choose the wrong magnetic order, or give one to a crystal that really has none."], "structure": {"cell": {"a": 11.299, "b": 7.524, "c": 6.19, "beta": 91.71}, "sites": [["Cr", "4g", 0, 0.2436, 0], ["P", "4i", 0.2017, 0, 0.8396], ["Se", "4i", 0.1282, 0, 0.172], ["Se", "4i", 0.3985, 0, 0.7896], ["S", "8j", 0.1352, 0.2276, 0.7098]], "relaxed_in": "r²SCAN+rVV10", "starting_structure": "a calculated one from the Open Quantum Materials Database"}, "values": {"band_gap_eV": 1.95, "gap_type": "direct", "least_direct_gap_eV": 1.95}, "ground_state": {"method": "r²SCAN+rVV10", "program": "dft", "energy_above_hull_meV_per_atom": 0, "band_gap_eV": 1.16, "magnetic_order": "antiferromagnetic"}, "run_times": {"this_property": ["HSE06 single point with band energies (24 atoms, 18 k-points, bands at 4 k-points, spin-polarised): 68 s on 16 vCPUs (AMD EPYC)."]}}